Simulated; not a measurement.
{"formula": "AgAuTe2", "space_group": "Immm", "property": "band gap", "method": {"name": "HSE06, without phonons or spin–orbit coupling, but for the values that name the coupling", "program": "dft", "known_error": "In our tests HSE06 closed several narrow gaps, of up to 0.3 eV, and an optical one of 0.75 eV. A zero can also be false where the real crystal has a lower symmetry."}, "notes": ["The calculation keeps the crystal's symmetry, so it could miss a gap that needs orbitals or charges to order, or atoms to pair."], "structure": {"cell": {"a": 4.061, "b": 4.399, "c": 11.819}, "sites": [["Ag", "2a", 0, 0, 0], ["Au", "2c", 0.5, 0.5, 0], ["Te", "4j", 0.5, 0, 0.3438]], "relaxed_in": "r²SCAN+rVV10", "starting_structure": "a calculated one from the Alexandria database"}, "values": {"band_gap_eV": 0.0, "band_gap_with_spin_orbit_eV": 0.0}, "ground_state": {"method": "r²SCAN+rVV10", "program": "dft", "energy_above_hull_meV_per_atom": 52, "band_gap_eV": 0.0, "band_gap_with_spin_orbit_eV": 0.0, "magnetic_order": "none"}, "notes_on_the_results": {"notes": ["When HSE06 is made self-consistent with spin–orbit coupling, there is still no gap."]}, "run_times": {"this_property": ["HSE06 single point with band energies (4 atoms, 144 k-points, bands at 6 k-points): 17 s on 16 vCPUs (AMD EPYC).", "HSE06 single point (4 atoms, 144 k-points): 14 s on 16 vCPUs (AMD EPYC).", "r²SCAN+SOC single point with band energies (4 atoms, 240 k-points, with a search for the band edges over many further k-points): 12 s on 16 vCPUs (AMD EPYC).", "HSE06+SOC single point with band energies (4 atoms, 144 k-points, bands at 2 k-points): 96 s on 16 vCPUs (AMD EPYC).", "r²SCAN single point, 2 runs (4 atoms): 6 s (120 k-points) and 25 s (2,048 k-points) on 4 vCPUs (AMD EPYC).", "r²SCAN single point with band energies (4 atoms, 400 k-points, bands at 306 k-points): 20 s on 4 vCPUs (AMD EPYC).", "Together these used 40 vCPU-minutes."]}}